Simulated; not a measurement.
{"formula": "Sr3AgFe2O8", "space_group": "Pmm2", "property": "Bader charges", "method": {"name": "r²SCAN+U (U = 2.5 eV on Fe), with Bader's analysis of the density", "program": "our DFT code", "known_error": "In our tests on over 100 crystals, our DFT code's and VASP's mean charges of an element differed by 0.01 e in the median, and by about 0.3 e at most, in perchlorates, where our DFT code's match a calculation with all the electrons."}, "notes": ["Sites are numbered by element in the order of the structure's list, and are given only where an element's atoms differ by 0.05 e or more.", "A Bader charge is not an oxidation state: in a salt it's usually smaller, and in an alloy it also counts how the atoms share the space.", "Our own script averages the atoms' charges, and gives any maximum of the density on a bond between two like atoms of a non-metal or metalloid to those atoms.", "Electrons between the atoms, as in an electride, count as an atom's unless the density has a maximum there.", "The remaining notes are on the crystal's structure and ground state.", "r²SCAN+U can choose the wrong magnetic order, or give one to a crystal that really has none."], "caution": "The crystal's structure or ground state is in some doubt; see the notes after the results.", "values": {"mean_charges_e": {"Ag": 0.99, "Sr": 1.62, "Fe": 1.94, "O": -1.22}, "charges_of_unlike_sites_e": {"O1": -1.27, "O2": -1.08, "O3": -1.21, "O4": -1.23, "O5": -1.25}, "mean_basin_volumes_Å3": {"Ag": 17.4, "Sr": 15.8, "Fe": 6.9, "O": 12.6}}, "structure": {"cell": {"a": 3.896, "b": 12.167, "c": 3.779}, "sites": [["Ag", "1a", 0, 0, 0], ["Sr", "1d", 0.5, 0.5, 0.4677], ["Sr", "2h", 0.5, 0.1878, 0.4648], ["Fe", "2g", 0, 0.3402, 0.9672], ["O", "1b", 0, 0.5, 0.9675], ["O", "1c", 0.5, 0, 0.1285], ["O", "2g", 0, 0.1674, 0.9586], ["O", "2g", 0, 0.3343, 0.4676], ["O", "2h", 0.5, 0.3368, 0.9694]], "relaxed_in": "r²SCAN+U (U = 2.5 eV on Fe)", "starting_structure": "a calculated one, made by putting other elements into a structure from the Materials Project or the Crystallography Open Database and relaxing it with the learned potential PET-OMat"}, "ground_state": {"method": "r²SCAN+U", "program": "our DFT code", "energy_above_hull_meV_per_atom": 24, "magnetic_order": "antiferromagnetic"}, "notes_on_the_results": {"notes": ["The remaining notes are on the crystal's structure and ground state.", "The crystal comes out as a metal with its U, which suits insulators: a U favours moments, and an order of charges or orbitals that would open a gap can be missed."]}, "run_times": {"this_property": ["Our DFT code, r²SCAN+U single point with Bader charges (14 atoms, 486 k-points, spin-polarised): 70 s on 16 vCPUs (AMD EPYC)."]}}